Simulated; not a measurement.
{"formula": "TlCmW2O8", "space_group": "C2/c", "property": "relaxed structure and formation energy", "method": {"name": "r²SCAN", "program": "dft", "known_error": "On compounds of Pa to Cm in our tests, with or without rVV10, it missed over 50 measured formation enthalpies by 0.07 to 0.08 eV per atom and 147 volumes by 2.2% on average."}, "notes": ["DFT took every step of the relaxation. No distortion of lower symmetry was looked for, except any that an order of spins or orbitals brings, so the crystal may be unstable against one.", "The values with spin–orbit coupling rest on a further run, with no atom moved and the spins started along c. All the others leave it out. With Pa to Cm we haven't tested the coupling's effect on the formation energy against measurement, and it can differ much between functionals and between programs.", "The hull is built from a list of measured and predicted phases of these elements, in the same method. Most of those were relaxed by a learned potential and then loosely by DFT, which in a few left the potential's cell as it was.", "In our tests the cohesive energies of 22 transition metals missed by 0.4 eV per atom on average, and a compound carries its elements' errors in proportion.", "In our tests the cohesive energies of Th to Cm missed by up to 1 eV per atom.", "Without spin–orbit coupling, which lowers free atoms of Tl, Pb, Bi and Po, the cohesive energy is too high.", "The density takes Cm's mass number as 247.", "A label such as O1 counts that element's sites, in the structure's order.", "Rough estimates, from structures that learned potentials relaxed, put some other structures of this formula higher, and DFT didn't calculate them.", "Nearly all the compounds of Cm from which the hull is built are copies of like elements' compounds, so a missing competing phase is likelier than usual.", "Curium has no stable isotope, so this crystal is radioactive.", "In a wide-gap oxide of Ti, V, Nb, Ta, Mo or W, the gap in r²SCAN is typically 0 to 15% below the measured edge of absorption, by our tests.", "With spin–orbit coupling a gap in r²SCAN is usually too narrow, so it needn't be nearer the real one than the gap without.", "r²SCAN can choose the wrong magnetic order, or give one to a crystal that really has none."], "structure": {"cell": {"a": 10.827, "b": 10.652, "c": 7.61, "beta": 130.64}, "sites": [["Tl", "4e", 0, 0.2063, 0.25], ["Cm", "4e", 0, 0.7737, 0.25], ["W", "8f", 0.1937, 0.4993, 0.7329], ["O", "8f", 0.0248, 0.3944, 0.9747], ["O", "8f", 0.1315, 0.0779, 0.6903], ["O", "8f", 0.188, 0.4295, 0.4401], ["O", "8f", 0.2312, 0.1559, 0.1339]], "relaxed_in": "r²SCAN", "before_relaxation": {"source": "a guess, made by putting other elements into another crystal's structure, with its cell estimated from like compounds, by learned potentials and a fit to DFT's volumes", "space_group": "C2/c", "cell": {"a": 10.868, "b": 10.592, "c": 7.58, "beta": 131.01}, "sites": [["Tl", "4e", 0, 0.2126, 0.25], ["Cm", "4e", 0, 0.7756, 0.25], ["W", "8f", 0.1941, 0.4953, 0.7168], ["O", "8f", 0.019, 0.3918, 0.969], ["O", "8f", 0.1362, 0.0885, 0.6916], ["O", "8f", 0.1864, 0.4374, 0.4409], ["O", "8f", 0.2181, 0.1537, 0.1288]]}}, "values": {"formation_energy_eV_per_atom": -2.53, "energy_above_hull_meV_per_atom": 0, "cohesive_energy_eV_per_atom": 6.24, "band_gap_eV": 3.35, "gap_is_direct": false, "least_direct_gap_eV": 3.38, "density_g_per_cm3": 9.45, "volume_Å3_per_atom": 13.87, "magnetic_order": "antiferromagnetic", "kind_of_order_is_decided_in_this_method": true, "net_moment_μB_per_formula_unit": 0.0, "formation_energy_with_spin_orbit_eV_per_atom": -2.498, "band_gap_with_spin_orbit_eV": 2.67, "dimensions_of_bonding": 3, "is_polar": false, "nearest_neighbours_Å": {"W–O": 1.78, "Cm–O": 2.36, "Tl–O": 2.84}, "neighbours": {"Tl": "10 O at 2.84 to 3.20 Å [2 more O at 3.50 Å]", "Cm": "8 O (6 at 2.36 to 2.42 and 2 at 2.73 Å)", "W": "6 O at 1.78 to 2.31 Å [WO₆ octahedron, uneven bonds, angles 72 to 104°]", "O1": "2 W at 1.95 and 2.11 Å (108° apart), 1 Cm at 2.37 Å and 1 Tl at 3.03 Å", "O2": "1 W at 1.78 Å, 1 Cm at 2.36 Å and 1 Tl at 2.99 Å", "O3": "2 W at 1.79 and 2.31 Å (136° apart) and 2 Tl at 2.84 and 2.95 Å", "O4": "1 W at 1.83 Å, 2 Cm at 2.42 and 2.73 Å and 1 Tl at 3.20 Å"}, "shortest_distances_of_other_pairs_Å": {"W–W": 3.29, "Cm–W": 3.64, "Tl–W": 3.79, "Tl–Cm": 3.81}, "lowest_mixture_of_other_formulas": [{"formula": "Cm2W2O9", "space_group": "P2_1/c", "share_of_atoms": 0.542, "formation_energy_eV_per_atom": -2.912, "structure_is_by_analogy": true}, {"formula": "Tl2W2O7", "space_group": "P2_1/c", "share_of_atoms": 0.458, "formation_energy_eV_per_atom": -1.999, "structure_is_by_analogy": true}], "energy_above_that_mixture_meV_per_atom": -37}, "notes_on_the_results": {"notes": ["Through its 10 O, Tl shares faces with 2 Cm, edges with 2 Tl and 8 W, and corners with 2 Cm. Through its 8 O, Cm shares faces with 2 Tl, edges with 2 Cm and 2 W, and corners with 2 Tl and 6 W. Through its 6 O, W shares edges with 4 Tl, 1 Cm and 1 W, and corners with 3 Cm and 2 W (W–O–W 136°).", "The formation energy is relative to hcp Tl, antiferromagnetic distorted double hcp Cm, bcc W and O₂ molecules.", "The relaxed crystal is itself among the listed phases, one built by analogy with a form of TlSmW₂O₈.", "The band gap is indirect, from the zone-boundary point k = (0.5, 0.5, 0) to a point near k = (0.04, 1, −0.23). The least direct gap lies at a point near k = (0.92, 0, −0.73). Here k is in the reciprocal axes of the conventional cell."]}, "run_times": {"relaxation_and_ground_state": ["r²SCAN single point, 7 runs (24 atoms, spin-polarised): from 53 s (24 k-points, light settings) to 1.9 min (3×3×3 k-mesh) on 4 vCPUs (Intel Xeon), summing to 8.3 min.", "r²SCAN single point, 7 runs (48 atoms, 12 k-points, spin-polarised, light settings): 12 to 65 s each on 16 vCPUs, summing to 3.2 min.", "r²SCAN relaxation, 3 runs (24 atoms, spin-polarised): from 71 s (5×5×5 k-mesh, 2 steps) to 3.5 min (3×3×3 k-mesh, 16 steps) on 16 vCPUs, summing to 6.8 min.", "r²SCAN single point with band energies, 3 runs (24 atoms, spin-polarised): from 45 s (3×3×3 k-mesh, bands at 13 k-points) to 3.6 min (5×5×5 k-mesh, bands at 75 k-points) on 16 vCPUs (Intel Xeon), summing to 7.0 min.", "r²SCAN+SOC single point with band energies, 2 runs (24 atoms, 3×3×3 k-mesh): 5.1 min (bands at 13 k-points) and 50 min (with a search for the band edges over many further k-points) on 16 vCPUs (Intel Xeon).", "Together these used 20 vCPU-hours."]}}